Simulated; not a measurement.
{"formula": "CaBiO3", "space_group": "R3", "property": "spin–orbit splittings at the band edges", "method": {"name": "r²SCAN with spin–orbit coupling", "program": "dft", "known_error": "In our tests on 11 semiconductors with no atom heavier than tellurium, r²SCAN's split-off energies were typically 5% under the measured ones (in Carrier and Wei, arXiv:cond-mat/0403409), while its gaps are usually too narrow, and its spin splittings have had only one test against measurement (Sakano et al., arXiv:1205.3005)."}, "notes": ["The bands, and so the gap, were made self-consistent with spin–orbit coupling, with no atom moved.", "Coordinates of k are in the reciprocal axes of the conventional cell.", "The remaining notes are on the crystal's structure and ground state.", "The gap in r²SCAN is typically 20 to 30% too narrow, by our tests."], "structure": {"cell": {"a": 5.818, "c": 15.287}, "sites": [["Ca", "3a", 0, 0, 0], ["Ca", "3a", 0, 0, 0.494], ["Bi", "3a", 0, 0, 0.2181], ["Bi", "3a", 0, 0, 0.7081], ["O", "9b", 0.0443, 0.7081, 0.7734], ["O", "9b", 0.0612, 0.3761, 0.2813]], "relaxed_in": "r²SCAN", "starting_structure": "a calculated one from the Alexandria database"}, "values": {"r²SCAN_gap_without_the_coupling_eV": 1.18, "r²SCAN_gap_with_the_coupling_eV": 1.12, "valence_top_at": "near k = (0.42, −0.39, 1.3)", "conduction_bottom_at": "near k = (0.51, −0.03, 0.48)", "valence_spin_splitting_meV": 6, "conduction_spin_splitting_meV": 13, "conduction_spin_splitting_coefficient_α_eV_Å": 0.19}, "ground_state": {"method": "r²SCAN", "program": "dft", "energy_above_hull_meV_per_atom": 20, "magnetic_order": "none"}, "notes_on_the_results": {"notes": ["Without the coupling, neither edge is a threefold level that lies clear of the other bands, so no split-off energy is given.", "Spins at the valence edge: the band's two branches lie 5.8 meV apart. The edge lies 0.178 Å⁻¹ from the zone-boundary point k = (0, 0.5, 1), where time reversal makes them meet, and 11 meV higher than the band there. That is more than the splitting, so the edge has been moved by something else, and no linear coefficient describes it.", "Spins at the conduction edge: the band's two branches lie 13 meV apart. The edge lies 0.035 Å⁻¹ from the zone-boundary point k = (0.5, 0, 0.5), where time reversal makes them meet, and 2.1 meV lower than the band there. Near that point they part by 2αk, with a linear coefficient α of 0.19 eV Å roughly along [1 3 0], 0.11 roughly along [2 1 −1], and 0.08 at right angles to both. The spins mix Rashba's pattern with a radial one. Their component along any one axis makes up at most 66% of their squared length, with each direction of k weighted by its splitting squared. The points that are equivalent to it, or nearly, have other axes, and over them all the share is 59%. Rashba's pattern makes up 31% of the spins' squared length, with the same weights.", "The remaining notes are on the crystal's structure and ground state.", "The crystal lies 20 meV per atom above another structure of this formula, one from OQMD in space group R3 too but with its atoms arranged differently."]}, "run_times": {"this_property": ["r²SCAN+SOC single point with band energies (10 atoms, 4×4×4 k-mesh, with a search for the band edges over many further k-points): 37 s on 16 vCPUs (AMD EPYC)."]}}